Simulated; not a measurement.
{"formula": "TiTaSn4", "space_group": "I4/mcm", "property": "plasma frequency and Fermi velocity", "method": {"name": "r²SCAN", "program": "The DFT code and BoltzTraP2 26.3.1", "known_error": "In our tests on 28 metals, its plasma frequencies missed the measured ones by 13% in the median and were mostly too high, most of all in the magnets Fe and FeSn, at 1.7 and 2.6 times the measured."}, "notes": ["BoltzTraP2 interpolated the bands from 187 irreducible k-points. The sums over the Fermi surface are at 300 K, without spin–orbit coupling. The plasma frequency is Drude's, unscreened. All electrons are taken to have one mean free path λ, which isn't calculated. Correlations that make electrons heavier are left out.", "The remaining notes are on the crystal's structure and ground state.", "r²SCAN puts grey tin, the reference for Sn, about 0.1 eV per atom too far below white tin, the metal (against the real difference in Mehl et al., arXiv:2010.07168). So a metal's formation energy can be about 0.1 eV too high for each Sn atom, as our fit to measured intermetallics also finds, with a wide scatter. That changes its energy above the hull only where elemental Sn is a competing phase."], "structure": {"cell": {"a": 6.913, "c": 11.322}, "sites": [["Ti", "4c", 0, 0, 0], ["Ta", "4a", 0, 0, 0.25], ["Sn", "16l", 0.1575, 0.6575, 0.1322]], "relaxed_in": "r²SCAN", "starting_structure": "a calculated one from the Alexandria database"}, "values": {"plasma_frequency_eV": 3.59, "rms_fermi_velocity_1e5_m_per_s": 4.1, "resistivity_times_mean_free_path_1e-16_ohm_m2": 17.4, "lowest_plasma_frequency_eV": 3.22, "highest_plasma_frequency_eV": 4.23, "resistivity_times_mean_free_path_along_best_axis_1e-16_ohm_m2": 13.3, "resistivity_times_mean_free_path_along_worst_axis_1e-16_ohm_m2": 20.6}, "ground_state": {"method": "r²SCAN", "program": "dft", "energy_above_hull_meV_per_atom": 77, "magnetic_order": "none"}, "notes_on_the_results": {"notes": ["The plasma frequency is 3.22 eV in the ab plane and 4.23 along c, with a root mean square of 3.59. On their own k-mesh, these sums have 0.66 states per eV and atom at the Fermi level.", "The resistivity times λ is 20.6 × 10⁻¹⁶ Ω m² in the ab plane and 13.3 along c, with a harmonic mean of 17.4."]}, "run_times": {"this_property": ["r²SCAN single point with band energies (12 atoms, 200 k-points, bands at 34 k-points): 19 s on 4 vCPUs (AMD EPYC).", "r²SCAN single point with band energies, 4 runs (12 atoms, 200 k-points): from 9 s (bands at 84 k-points) to 34 s (bands at 320 k-points) on 16 vCPUs (AMD EPYC), summing to 80 s.", "BoltzTraP2, band interpolation and Boltzmann transport, 3 runs (12 atoms, 9 bands): from 3 s (34 irreducible k-points) to 5 s (187 irreducible k-points) on 4 vCPUs (AMD EPYC), summing to 12 s.", "Together these used 23 vCPU-minutes."]}}